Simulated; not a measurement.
{"formula": "Zr4TiBi", "space_group": "C2/c", "property": "electric field gradients and quadrupole couplings", "method": {"name": "r²SCAN", "program": "dft", "known_error": "In our tests on 74 crystals, 83 quadrupole couplings of various elements lay typically 10% from the measured ones, and within 25% four times in five, though small ones can be far off."}, "notes": ["The gradients are for atoms at rest. Vzz is the tensor's principal value of largest size. A coupling is the size of eQVzz/h, for the isotope's tabulated quadrupole moment Q (Stone, IAEA, INDC(NDS)-0833, 2021, and for Bi arXiv:2503.19488). A site's number counts its element's sites in the structure's order. The gradients are calculated with harder PAW data than usual, which can change the gradients at elements other than Bi by about a tenth.", "Spin–orbit coupling is left out, which can move the gradients at and beside Bi. In our tests it moved some heavy elements' by next to nothing, and Bi's in Bi₂Se₃ by over half."], "caution": "Some of these results are doubtful; see the notes after them.", "values": {"sites": {"Zr1": {"Vzz_1e21_V_per_m2": 5.55, "asymmetry": 0.94, "isotope": "91Zr", "quadrupole_coupling_size_MHz": 23.6, "highest_NQR_line_MHz": 6.3}, "Zr2": {"Vzz_1e21_V_per_m2": -2.2, "asymmetry": 0.31, "isotope": "91Zr", "quadrupole_coupling_size_MHz": 9.36, "highest_NQR_line_MHz": 2.75}, "Ti": {"Vzz_1e21_V_per_m2": 3.95, "asymmetry": 0.26, "isotope": "49Ti", "quadrupole_coupling_size_MHz": 23.6, "highest_NQR_line_MHz": 5.02}, "Bi": {"Vzz_1e21_V_per_m2": -30.3, "asymmetry": 0.25, "Vzz_axis": "along b", "isotope": "209Bi", "quadrupole_coupling_size_MHz": 309, "highest_NQR_line_MHz": 51.2}}}, "structure": {"cell": {"a": 8.13, "b": 12.748, "c": 5.744, "beta": 111.47}, "sites": [["Zr", "8f", 0.0986, 0.1869, 0.0635], ["Zr", "8f", 0.2109, 0.4111, 0.3579], ["Ti", "4e", 0, 0.9987, 0.25], ["Bi", "4e", 0, 0.6148, 0.25]], "relaxed_in": "r²SCAN", "starting_structure": "a calculated one from the Alexandria database"}, "ground_state": {"method": "r²SCAN", "program": "dft", "energy_above_hull_meV_per_atom": 113, "magnetic_order": "none"}, "notes_on_the_results": {"notes": ["By Löwdin's projections, Bi's p orbital along the axis of Vzz holds 1.28 electrons, and the two across it 1.23 each on average. These counts move charge from anions to cations, so they compare only between sites with like neighbours, and to about 0.03 electron. In our tests an imbalance of under 0.2 electron followed the gradient poorly.", "At Zr1, Zr2 and Ti, a coarser mesh of k-points may change the gradient by up to a quarter, or by 0.04 × 10²¹ V/m² where it is small.", "Where the asymmetry is near 1, Vzz's sign and axis say little."]}, "run_times": {"this_property": ["r²SCAN single point with electric field gradients, 2 runs (12 atoms, 800 eV cutoff): 41 s (360 k-points) and 2.5 min (768 k-points) on 16 vCPUs (Intel Xeon).", "r²SCAN single point (12 atoms, 360 k-points): 12 s on 16 vCPUs (AMD EPYC).", "Together these used 55 vCPU-minutes."]}}